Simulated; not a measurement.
{"formula": "La8Rh2IrPt", "space_group": "P2/m", "property": "plasma frequency and Fermi velocity", "method": {"name": "r²SCAN", "program": "The DFT code and BoltzTraP2 26.3.1", "known_error": "In our tests on 28 metals, its plasma frequencies missed the measured ones by 13% in the median and were mostly too high, most of all in the magnets Fe and FeSn, at 1.7 and 2.6 times the measured."}, "notes": ["BoltzTraP2 interpolated the bands from 2896 irreducible k-points. The sums over the Fermi surface are at 300 K, without spin–orbit coupling. The plasma frequency is Drude's, unscreened. All electrons are taken to have one mean free path λ, which isn't calculated. Correlations that make electrons heavier are left out."], "values": {"plasma_frequency_eV": 2.58, "rms_fermi_velocity_1e5_m_per_s": 3.11, "resistivity_times_mean_free_path_1e-16_ohm_m2": 24.8, "lowest_plasma_frequency_eV": 2.11, "highest_plasma_frequency_eV": 2.87, "resistivity_times_mean_free_path_along_best_axis_1e-16_ohm_m2": 21.2, "resistivity_times_mean_free_path_along_worst_axis_1e-16_ohm_m2": 35.7}, "structure": {"cell": {"a": 6.872, "b": 8.578, "c": 6.876, "beta": 90.03}, "sites": [["La", "2m", 0.2184, 0, 0.8346], ["La", "2n", 0.2151, 0.5, 0.8393], ["La", "4o", 0.2768, 0.2441, 0.3363], ["Rh", "2i", 0, 0.2504, 0], ["Ir", "1g", 0.5, 0, 0.5], ["Pt", "1h", 0.5, 0.5, 0.5]], "relaxed_in": "r²SCAN", "starting_structure": "a calculated one from the Alexandria database"}, "ground_state": {"method": "r²SCAN", "program": "dft", "energy_above_hull_meV_per_atom": 41, "magnetic_order": "none"}, "notes_on_the_results": {"notes": ["The plasma frequency is 2.87 eV at 3° from the normal to the ab plane, 2.71 at 3° from a and 2.11 along b, with a root mean square of 2.58. On their own k-mesh, these sums have 0.89 states per eV and atom at the Fermi level.", "The resistivity times λ is 21.2 × 10⁻¹⁶ Ω m² at 11° from the normal to the ab plane, 22.0 at 11° from a and 35.7 along b, with a harmonic mean of 24.8."]}, "run_times": {"this_property": ["r²SCAN single point with band energies, 11 runs (12 atoms, 108 k-points): from 24 s (bands at 65 k-points) to 98 s (bands at 1,090 k-points) on 16 vCPUs (AMD EPYC), summing to 9.5 min.", "BoltzTraP2, band interpolation and Boltzmann transport, 5 runs (12 atoms, 9 bands): from 3 s (65 irreducible k-points) to 35 s (2,896 irreducible k-points) on 4 vCPUs (Intel Xeon), summing to 52 s.", "Together these used 2.6 vCPU-hours."]}}